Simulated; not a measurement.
{"formula": "SrPd6Pt6", "space_group": "Immm", "property": "optical response and colour of a metal", "method": {"name": "r²SCAN", "program": "dft", "known_error": "In our tests on 21 metals, its reflectance near 633 nm missed the measured one by 4 percentage points in the median, but by 19 to 28 in copper, TiN and AuAl₂, and in an earlier test by 38 in VN."}, "notes": ["The spectrum is that of independent particles, without local fields or spin–orbit coupling. The free electrons' damping isn't calculated, but taken as 0.1 eV. The transitions between bands are smeared by 0.1 eV, and their lifetimes, which would smooth peaks and dips, are left out.", "A reflectance is a flat surface's at normal incidence, and the colour is that of its mirror reflection in daylight. They and ε are means over polarisations. The film is free-standing and has that mean ε, and the sunlight is AM1.5G. The sphere is far smaller than the wavelength, and a value for a range is a mean over photon energy.", "The lowest plasmon is taken as the first energy at which ε₁ rises through zero with an ε₂ under 2, or under 5 if that zero is sharp."], "values": {"unscreened_plasma_energy_of_free_electrons_eV": 3.76, "least_unscreened_plasma_energy_over_polarisations_eV": 3.32, "polarisation_of_plasmon_and_onset": "along a", "lowest_plasmon_eV": null, "interband_onset_eV": null, "reflectance_percent": {"450 nm": 60, "550 nm": 64, "633 nm": 67, "650 nm": 69}, "permittivity_at_633_nm": {"ε1": -12, "ε2": 18}, "interband_ε2": {"0.5 eV": 139, "0.75 eV": 79, "1 eV": 53, "1.25 eV": 39, "1.5 eV": 28, "2 eV": 18, "3 eV": 12, "5 eV": 5.8}, "plasmonic_quality_−ε1/ε2_at_633_nm": 0.67, "colour_CIELAB": {"L*": 84, "a*": 2, "b*": 3, "C*": 4}, "sunlight_absorbed_by_an_opaque_piece_percent": 29, "daylight_through_a_10_nm_film_percent": 24, "width_of_hyperbolic_range_eV": 0.0, "absorption_of_a_small_sphere_in_water_um2_per_um3": {"400 to 700 nm": 16, "700 to 1350 nm": 3.2}, "mean_interband_ε2_from_800_to_2500_nm": 61}, "structure": {"cell": {"a": 5.31, "b": 9.043, "c": 9.118}, "sites": [["Sr", "2a", 0, 0, 0], ["Pd", "4g", 0, 0.3503, 0], ["Pd", "4i", 0, 0, 0.3502], ["Pd", "4j", 0.5, 0, 0.2064], ["Pt", "4h", 0, 0.2687, 0.5], ["Pt", "8k", 0.25, 0.25, 0.25]], "relaxed_in": "r²SCAN", "starting_structure": "a calculated one from the Alexandria database"}, "ground_state": {"method": "r²SCAN", "program": "dft", "energy_above_hull_meV_per_atom": 43, "magnetic_order": "none"}, "notes_on_the_results": {"notes": ["The free electrons' plasma energy is 3.76 eV (4.3 along a, 3.3 along b and 3.6 along c). The plasmon is given for light polarised along a, where the crystal conducts best. That polarisation's ε₁ first rises through zero at 7.58 eV, but with an ε₂ of 2.0 that is too damped to count as a plasmon. With such a loss a zero counts only if its width is under a fifth of its energy, and this one's width is 2.53 eV. That polarisation has no plasmon up to 24 eV. By axis, the lowest plasmons are: none under 8 eV (a zero at 7.58 eV is too damped) along a, none under 8 eV (a zero at 6.98 eV is too damped) along b and 7.46 eV along c.", "For light polarised along a, the ε₂ of the transitions between bands is already over 1 at 0.3 eV, the lowest energy that is looked at, so no onset is given.", "At 633 nm, depending on the polarisation, it reflects 66% along a, 66% along b and 70% along c, a contrast of 5 points by the unrounded values.", "The absorption of a small sphere of it in water has no strong, clear peak between 0.5 and 5 eV, but rises to 91 μm² per μm³ by 5 eV. The sphere's plasmon needs ε₁ near −3.5 and a small ε₂.", "From 6.98 eV to 7.57 eV, ε₁ is negative for one polarisation and positive for another. But to count as hyperbolic it has to be larger in size than ε₂ in both, and no such range is 0.05 eV wide. Within that stretch it comes nearest at 7.47 eV, where ε is −0.16 + 2.1i along a, 0.16 + 2.2i along b and 0.02 + 1.9i along c."]}, "run_times": {"this_property": ["r²SCAN single point with independent-particle optics (13 atoms, 320 k-points, 80-point k-mesh for the optics, 246 bands, k·p interpolation between the k-points): 2.0 min on 4 vCPUs (AMD EPYC)."]}}